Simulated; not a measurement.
{"formula": "Ta2Ni9Sn", "space_group": "P4/mmm", "property": "Bader charges", "method": {"name": "r²SCAN, with Bader's analysis of the density", "program": "our DFT code", "known_error": "In our tests on over 100 crystals, our DFT code's and VASP's mean charges of an element differed by 0.01 e in the median, and by about 0.3 e at most, in perchlorates, where our DFT code's match a calculation with all the electrons."}, "notes": ["Sites are numbered by element in the order of the structure's list, and are given only where an element's atoms differ by 0.05 e or more.", "A Bader charge is not an oxidation state: in a salt it's usually smaller, and in an alloy it also counts how the atoms share the space.", "Our own script averages the atoms' charges, and gives any maximum of the density on a bond between two like atoms of a non-metal or metalloid to those atoms.", "Electrons between the atoms, as in an electride, count as an atom's unless the density has a maximum there.", "The values leave out spin–orbit coupling."], "caution": "The crystal's structure or ground state is in some doubt; see the notes after the results.", "structure": {"cell": {"a": 3.656, "c": 10.998}, "sites": [["Ta", "2g", 0, 0, 0.3317], ["Ni", "1c", 0.5, 0.5, 0], ["Ni", "2e", 0, 0.5, 0.5], ["Ni", "2h", 0.5, 0.5, 0.3392], ["Ni", "4i", 0, 0.5, 0.176], ["Sn", "1a", 0, 0, 0]], "relaxed_in": "r²SCAN", "starting_structure": "a calculated one from the Alexandria database"}, "values": {"mean_charges_e": {"Ta": 1.35, "Ni": -0.35, "Sn": 0.43}, "charges_of_unlike_sites_e": {"Ni1": -0.2, "Ni2": -0.43, "Ni3": -0.4, "Ni4": -0.32}, "mean_basin_volumes_Å3": {"Ta": 12.4, "Ni": 11.9, "Sn": 15.5}}, "ground_state": {"method": "r²SCAN", "program": "our DFT code", "energy_above_hull_meV_per_atom": 43, "magnetic_order": "ferromagnetic", "kind_of_order_is_decided_in_this_method": false}, "notes_on_the_results": {"notes": ["The remaining notes are on the crystal's structure and ground state.", "The magnetic order is undecided, since the lowest states are too close to rank with confidence. DFT often gives a metal weak moments that the real one lacks, so this one's may not be real."]}, "run_times": {"this_property": ["Our DFT code, r²SCAN single point with Bader charges (12 atoms, 784 k-points, spin-polarised): 48 s on 16 vCPUs (AMD EPYC)."]}}